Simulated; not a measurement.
{"formula": "Pd2Be", "space_group": "I4/mmm", "property": "Seebeck coefficient against doping and temperature", "of": {"carriers": "electrons"}, "method": {"name": "Boltzmann equation at a constant relaxation time, on HSE06's bands with spin–orbit coupling, as our own script fitted them to its levels and r²SCAN's", "program": "The DFT code and BoltzTraP2 26.3.1", "known_error": "In our tests on five undoped semimetals at 300 K, it had the wrong sign in two, and missed the measured coefficients by 8 to 79 μV/K, while it gave another, Fe₂VAl, a false gap of about 1 eV. In later tests with the DFT code on ScAs and WSi₂, whose bands overlap by over 1 eV, it had the right signs, and missed their small coefficients by up to 7 μV/K. Our only test on a doped crystal whose bands overlap by over 0.1 eV in r²SCAN was Cu₃SbSe₄, which is really a semiconductor, and there it missed measured coefficients by up to 370 μV/K."}, "notes": ["Each mass is that of one parabolic band with as many electrons and the same conductivity or Seebeck coefficient. Those are of the electrons alone, and count the undoped crystal's own among them.", "The values without an axis are for grains of all orientations side by side.", "While one sign of carrier conducts, the coefficient depends on how the relaxation time changes with energy, and not on its length. The second set of values has scattering in proportion to the density of states, which in doped crystals missed measurements by more, nearly always falling short, and sometimes had the wrong sign. Among undoped semimetals it had the measured sign in CoSi, NbP, NbAs, TaAs and ScAs, but on r²SCAN's bands not in Fe₂VAl.", "Doping only moves the Fermi level in the static crystal's bands, which is crude at 10²¹ per cm³. Phonon drag and polarons are left out, and whether the crystal can be so doped or so heated isn't calculated."], "caution": "Some of these results are doubtful; see the notes after them.", "structure": {"cell": {"a": 2.754, "c": 9.789}, "sites": [["Pd", "4e", 0, 0, 0.3563], ["Be", "2a", 0, 0, 0]], "relaxed_in": "r²SCAN", "starting_structure": "a calculated one from the Materials Project"}, "values": {"seebeck_coefficient_microvolt_per_K": null}, "ground_state": {"method": "r²SCAN", "program": "dft", "energy_above_hull_meV_per_atom": 0, "magnetic_order": "none"}, "notes_on_the_results": {"notes": ["The fit to HSE06's levels misses by more than our check allows. The interpolation misses further points by about 36 meV and puts a band edge 68 meV beyond every calculated level, which is more than our check allows. So the figures are only a guide, and aren't counted as this crystal's values.", "The bands are r²SCAN's, corrected by a fit to HSE06's own levels at 118 k-points. Near the edges the fit misses a point that is left out of it by about 84 meV, on average.", "The bands have an overlap of 4.01 eV, against an overlap of 3.10 eV in r²SCAN with spin–orbit coupling. A narrow gap or an overlap can change much with the method, and these results with it.", "Within 0.3 eV of their bottom, the conduction bands have minima at a point near k = (0, 0, 0.53) (2 valleys). Here k is in the reciprocal axes of the conventional cell. Valleys with a barrier of under 15 meV between them count as one.", "BoltzTraP2 interpolated the bands from 631 k-points that symmetry leaves distinct, and misses further points in and around the overlap by about 36 meV.", "If the real crystal has a gap, even HSE06 may leave it too narrow or closed, since the structure was relaxed without one, which can move the bonds that set it.", "The undoped crystal's own electrons and holes change the coefficient by 10 μV/K or more up to 10²¹ per cm³ at 300 K, up to 10²¹ at 600 K and up to 10²¹ at 900 K, and the second set's often at heavier doping and lower temperature too. Those values hang on the overlap, and on giving electrons and holes the same relaxation time.", "The undoped values hang on the overlap, and the coefficient above all on the assumption that electrons and holes have the same relaxation time.", "The highest power factor is sought among the dopings of 10¹⁷ to 10²¹ per cm³ that give the coefficient the carriers' own sign, and leave the Fermi level within 0.5 eV of the overlap. At 300, 600 and 900 K it is still rising at one of those limits. At 300, 600 and 900 K its coefficient is under 100 μV/K in size, so the carriers' own conduction of heat would leave a poor thermoelectric.", "The remaining notes are on the crystal's structure and ground state.", "Learned potentials relaxed some other structures of this formula and put them higher, and DFT didn't calculate them, so one may still be lower."]}, "run_times": {"this_property": ["r²SCAN+SOC single point with band energies, 4 runs (3 atoms, 1,728 k-points): from 14 s (bands at 30 k-points) to 16 s (bands at 23 k-points) on 4 vCPUs, summing to 61 s.", "r²SCAN+SOC single point with band energies, 2 runs (3 atoms, 1,728 k-points): 8 s (bands at 292 k-points) and 8 s (bands at 262 k-points) on 16 vCPUs (AMD EPYC).", "Gaussian-process model of a hybrid's correction to the bands, 5 runs: 1 to 2 s each on 4 vCPUs (AMD EPYC), summing to 6 s.", "HSE06+SOC single point with band energies, 4 runs (3 atoms, 243 k-points, light settings): from 19 s (bands at 20 k-points) to 28 s (bands at 28 k-points) on 16 vCPUs (AMD EPYC), summing to 96 s.", "BoltzTraP2, band interpolation and Boltzmann transport (3 atoms, 8 bands, 631 irreducible k-points): 17 s on 4 vCPUs (AMD EPYC).", "BoltzTraP2, band interpolation and search for valleys (3 atoms, 8 bands, 631 irreducible k-points): 9 s on 4 vCPUs (AMD EPYC).", "Together these used 36 vCPU-minutes."]}}